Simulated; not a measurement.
{"formula": "Sc3AgGa12", "space_group": "P4/mmm", "property": "plasma frequency and Fermi velocity", "method": {"name": "r²SCAN", "program": "The DFT code and BoltzTraP2 26.3.1", "known_error": "In our tests on 28 metals, its plasma frequencies missed the measured ones by 13% in the median and were mostly too high, most of all in the magnets Fe and FeSn, at 1.7 and 2.6 times the measured."}, "notes": ["BoltzTraP2 interpolated the bands from 3312 irreducible k-points. The sums over the Fermi surface are at 300 K, without spin–orbit coupling. The plasma frequency is Drude's, unscreened. All electrons are taken to have one mean free path λ, which isn't calculated. Correlations that make electrons heavier are left out."], "values": {"plasma_frequency_eV": 5.33, "rms_fermi_velocity_1e5_m_per_s": 7.4, "resistivity_times_mean_free_path_1e-16_ohm_m2": 14.0, "lowest_plasma_frequency_eV": 4.24, "highest_plasma_frequency_eV": 5.8, "resistivity_times_mean_free_path_along_best_axis_1e-16_ohm_m2": 12.1, "resistivity_times_mean_free_path_along_worst_axis_1e-16_ohm_m2": 20.4}, "structure": {"cell": {"a": 4.074, "c": 16.473}, "sites": [["Sc", "1a", 0, 0, 0], ["Sc", "2g", 0, 0, 0.2499], ["Ag", "1b", 0, 0, 0.5], ["Ga", "1c", 0.5, 0.5, 0], ["Ga", "1d", 0.5, 0.5, 0.5], ["Ga", "2h", 0.5, 0.5, 0.2432], ["Ga", "4i", 0, 0.5, 0.1248], ["Ga", "4i", 0, 0.5, 0.3775]], "relaxed_in": "r²SCAN", "starting_structure": "a calculated one from the Alexandria database"}, "ground_state": {"method": "r²SCAN", "program": "dft", "energy_above_hull_meV_per_atom": 57, "magnetic_order": "none"}, "notes_on_the_results": {"notes": ["The plasma frequency is 5.80 eV in the ab plane and 4.24 along c, with a root mean square of 5.33. On their own k-mesh, these sums have 0.34 states per eV and atom at the Fermi level.", "The resistivity times λ is 12.1 × 10⁻¹⁶ Ω m² in the ab plane and 20.4 along c, with a harmonic mean of 14.0."]}, "run_times": {"this_property": ["r²SCAN single point with band energies, 13 runs (16 atoms, 196 k-points): from 8 s (bands at 40 k-points) to 1.8 min (bands at 1,104 k-points) on 16 vCPUs, summing to 9.9 min.", "BoltzTraP2, band interpolation and Boltzmann transport, 5 runs (16 atoms, 9 bands): from 6 s (40 irreducible k-points) to 15 s (1,296 irreducible k-points) on 4 vCPUs (AMD EPYC), summing to 47 s.", "BoltzTraP2, band interpolation and Boltzmann transport (16 atoms, 9 bands, 3,312 irreducible k-points): 71 s on 32 vCPUs (AMD EPYC).", "Together these used 3.3 vCPU-hours."]}}